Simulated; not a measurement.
{"formula": "La6RhIn3", "space_group": "Pnnm", "property": "relaxed structure and formation energy", "method": {"name": "r²SCAN", "program": "dft", "known_error": "On alloys and other crystals with few anions or none in our tests, it missed measured formation enthalpies by 0.05 eV per atom and volumes by 1.5% on average. Its competing phases and elements may have used any of our builds. Put on one zero, their energies agreed within 0.13 meV per atom in nine of ten, but about one magnetic run in fifty ended in another state."}, "notes": ["The hull is built from a list of measured and predicted phases of these elements, in the same method. Most of those were relaxed by a learned potential and then loosely by DFT, which in a few left the potential's cell as it was.", "In our tests the cohesive energies of 22 transition metals missed by 0.4 eV per atom on average, and a compound carries its elements' errors in proportion.", "The states at the Fermi level are averaged over about 0.1 eV.", "A label such as La1 counts that element's sites, in the structure's order.", "The formation energy is relative to double hcp La, fcc Rh and tetragonal In.", "Our list of phases has no other structure of this formula, so none was compared."], "structure": {"cell": {"a": 9.486, "b": 11.67, "c": 5.682}, "sites": [["La", "4g", 0.0073, 0.2329, 0], ["La", "4g", 0.3113, 0.9456, 0], ["La", "4g", 0.3449, 0.5636, 0], ["Rh", "2a", 0, 0, 0], ["In", "2c", 0, 0.5, 0], ["In", "4g", 0.3442, 0.247, 0]], "relaxed_in": "r²SCAN", "before_relaxation": {"source": "a calculated one from the Alexandria database", "space_group": "P2_1/c", "cell": {"a": 5.655, "b": 9.521, "c": 12.993, "beta": 115.8}, "sites": [["La", "4e", 0.0599, 0.1877, 0.5563], ["La", "4e", 0.2257, 0.5071, 0.7338], ["La", "4e", 0.4462, 0.1546, 0.9356], ["Rh", "2a", 0, 0, 0], ["In", "2d", 0.5, 0, 0.5], ["In", "4e", 0.253, 0.6571, 0.2458]]}}, "values": {"formation_energy_eV_per_atom": -0.539, "energy_above_hull_meV_per_atom": 72, "cohesive_energy_eV_per_atom": 4.16, "band_gap_eV": 0.0, "states_at_fermi_level_per_eV_per_atom": 0.78, "unenhanced_sommerfeld_coefficient_mJ_per_K2_per_mol_of_atoms": 1.84, "density_g_per_cm3": 6.76, "volume_Å3_per_atom": 31.45, "magnetic_order": "none", "dimensions_of_bonding": 3, "is_polar": false, "nearest_neighbours_Å": {"La–Rh": 2.72, "La–In": 3.12}, "neighbours": {"La1": "1 Rh at 2.72 Å, 4 In (1 at 3.12, 1 at 3.20 and 2 at 3.24 Å) and 6 La at 3.67 to 4.15 Å", "La2": "1 Rh at 3.02 Å, 6 In at 3.42 to 3.97 Å and 4 La (2 at 3.49, 1 at 3.67 and 1 at 3.80 Å)", "La3": "2 Rh at 3.28 Å, 6 La at 3.30 to 4.10 Å and 5 In (1 at 3.35, 2 at 3.69 and 2 at 3.98 Å)", "Rh": "8 La (2 at 2.72, 2 at 3.02 and 4 at 3.28 Å) [distorted cube]", "In1": "8 La (2 at 3.12, 2 at 3.35 and 4 at 3.42 Å)", "In2": "11 La at 3.20 to 3.98 Å"}, "lowest_mixture_of_other_formulas": [{"formula": "La8RhIn3", "space_group": "P6_3mc", "share_of_atoms": 0.667, "formation_energy_eV_per_atom": -0.547, "structure_is_by_analogy": true}, {"formula": "La11Rh4In9", "space_group": "Cmmm", "share_of_atoms": 0.267, "formation_energy_eV_per_atom": -0.757, "structure_is_from": "Alexandria"}, {"formula": "LaIn", "space_group": "I4/mmm", "share_of_atoms": 0.067, "formation_energy_eV_per_atom": -0.66, "structure_is_from": "our own calculations"}], "energy_above_that_mixture_meV_per_atom": 72}, "notes_on_the_results": {"notes": ["DFT reaches this structure both by itself and after a learned potential has taken the relaxation's first steps. No distortion of lower symmetry was looked for, except any that an order of spins or orbitals brings, so the crystal may be unstable against one.", "The crystal's relaxation began in space group P2_1/c with 20 atoms in the primitive cell, and ended within 0.03 Å of the higher symmetry of space group Pnnm.", "No lower state came from starting with parallel or opposed spins."]}, "run_times": {"relaxation_and_ground_state": ["The learned potential PET-MAD, first guess at the structure, which DFT may not use (20 atoms): 14 s on 4 vCPUs (AMD EPYC).", "r²SCAN single point, 2 runs (20 atoms, 16 k-points, spin-polarised): 70 to 77 s each on 4 vCPUs (Intel Xeon).", "r²SCAN single point, 10 runs (20 atoms, 48 k-points, light settings): from 6 s to 2.0 min (spin-polarised) on 16 vCPUs, summing to 8.7 min.", "r²SCAN relaxation, 3 runs (20 atoms): from 35 s (36 k-points, 5 steps) to 80 s (60 k-points, 10 steps) on 16 vCPUs (Intel Xeon), summing to 2.8 min.", "r²SCAN single point with band energies (20 atoms, 72 k-points, bands at 124 k-points): 1.9 min on 16 vCPUs (Intel Xeon).", "Together these used 3.7 vCPU-hours."]}}